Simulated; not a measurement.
{"formula": "Ba3Pd4Zn2", "space_group": "C2/m", "property": "optical response and colour of a metal", "method": {"name": "r²SCAN", "program": "dft", "known_error": "In our tests on 21 metals, its reflectance near 633 nm missed the measured one by 4 percentage points in the median, but by 19 to 28 in copper, TiN and AuAl₂, and in an earlier test by 38 in VN."}, "notes": ["The spectrum is that of independent particles, without local fields or spin–orbit coupling. The free electrons' damping isn't calculated, but taken as 0.1 eV. The transitions between bands are smeared by 0.1 eV, and their lifetimes, which would smooth peaks and dips, are left out.", "A reflectance is a flat surface's at normal incidence, and the colour is that of its mirror reflection in daylight. They and ε are means over polarisations. The film is free-standing and has that mean ε, and the sunlight is AM1.5G. The sphere is far smaller than the wavelength, and a value for a range is a mean over photon energy.", "The lowest plasmon is taken as the first energy at which ε₁ rises through zero with an ε₂ under 2, or under 5 if that zero is sharp. The strongest peak of energy loss can lie far higher."], "values": {"unscreened_plasma_energy_of_free_electrons_eV": 3.43, "least_unscreened_plasma_energy_over_polarisations_eV": 2.49, "polarisation_of_plasmon_and_onset": "in the direction in which the crystal conducts best", "lowest_plasmon_eV": 6.75, "interband_onset_eV": null, "reflectance_percent": {"450 nm": 42, "550 nm": 45, "633 nm": 46, "650 nm": 46}, "permittivity_at_633_nm": {"ε1": -1.5, "ε2": 9.9}, "interband_ε2": {"0.5 eV": 60, "0.75 eV": 35, "1 eV": 23, "1.25 eV": 19, "1.5 eV": 13, "2 eV": 9.7, "3 eV": 8.9, "5 eV": 4.3}, "plasmonic_quality_−ε1/ε2_at_633_nm": 0.15, "colour_CIELAB": {"L*": 73, "a*": 0, "b*": 2, "C*": 2}, "sunlight_absorbed_by_an_opaque_piece_percent": 46, "daylight_through_a_10_nm_film_percent": 42, "width_of_hyperbolic_range_eV": 0.0, "absorption_of_a_small_sphere_in_water_um2_per_um3": {"400 to 700 nm": 23, "700 to 1350 nm": 8.4}, "mean_interband_ε2_from_800_to_2500_nm": 28}, "structure": {"cell": {"a": 11.38, "b": 4.474, "c": 9.069, "beta": 101.02}, "sites": [["Ba", "2a", 0, 0, 0], ["Ba", "4i", 0.3797, 0, 0.616], ["Pd", "4i", 0.0932, 0, 0.6468], ["Pd", "4i", 0.2624, 0, 0.912], ["Zn", "4i", 0.3191, 0, 0.2069]], "relaxed_in": "r²SCAN", "starting_structure": "a guess, made by putting other elements into another crystal's structure, and relaxing or resizing it with learned potentials"}, "ground_state": {"method": "r²SCAN", "program": "dft", "energy_above_hull_meV_per_atom": 27, "magnetic_order": "none"}, "notes_on_the_results": {"notes": ["The free electrons' plasma energy is 3.43 eV (4.2 along b, 3.4 at 40° from c and 2.5 at 29° from a). The plasmon is given for light polarised in the direction in which the crystal conducts best. With the transitions between bands, the lowest plasmon lies at 6.75 eV, where that polarisation's ε₁ rises through zero and ε₂, with the free electrons' part, is 1.8.", "For light polarised in the direction in which the crystal conducts best, the ε₂ of the transitions between bands is already over 1 at 0.3 eV, the lowest energy that is looked at, so no onset is given. A clear window, in which it stays under 1 just above the plasmon, is looked for only where the plasmon lies under 5 eV.", "At 633 nm, by axis, ε is −4.6 + 10i along b, −4.2 + 12i at 31° from c and 4.5 + 6.9i at 20° from a. Depending on the polarisation, the reflectance runs from 29 to 54%, a contrast of 25 points.", "The absorption of a small sphere of it in water has no strong, clear peak between 0.5 and 5 eV, but rises to 107 μm² per μm³ by 5 eV. The sphere's plasmon needs ε₁ near −3.5 and a small ε₂.", "From 1.31 eV to 4.30 eV, ε₁ is negative for one polarisation and positive for another, and that is the widest of several such stretches. But to count as hyperbolic it has to be larger in size than ε₂ in both, and no such range is 0.05 eV wide. Within that stretch it comes nearest at 1.82 eV, where ε is −6.1 + 11i along b and 3.8 + 6.9i at 19° from a."]}, "run_times": {"this_property": ["r²SCAN single point with independent-particle optics (9 atoms, 300 k-points, 163 bands, k·p interpolation between the k-points): 69 s on 16 vCPUs (AMD EPYC)."]}}